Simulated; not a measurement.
{"formula": "La6AsP2Se3", "space_group": "C2/m", "property": "optical response and colour of a metal", "method": {"name": "r²SCAN+rVV10", "program": "dft", "known_error": "In our tests on 21 metals, its reflectance near 633 nm missed the measured one by 4 percentage points in the median, but by 19 to 28 in copper, TiN and AuAl₂, and in an earlier test by 38 in VN."}, "notes": ["The spectrum is that of independent particles, without local fields or spin–orbit coupling. The free electrons' damping isn't calculated, but taken as 0.1 eV. The transitions between bands are smeared by 0.1 eV, and their lifetimes, which would smooth peaks and dips, are left out.", "A reflectance is a flat surface's at normal incidence, and the colour is that of its mirror reflection in daylight. They and ε are means over polarisations. The film is free-standing and has that mean ε, and the sunlight is AM1.5G. The sphere is far smaller than the wavelength, and a value for a range is a mean over photon energy.", "r²SCAN+rVV10 misplaces the f levels of La, so the transitions from or to them are unreliable.", "The lowest plasmon is taken as the first energy at which ε₁ rises through zero with an ε₂ under 2, or under 5 if that zero is sharp. The strongest peak of energy loss can lie far higher."], "values": {"unscreened_plasma_energy_of_free_electrons_eV": 3.78, "least_unscreened_plasma_energy_over_polarisations_eV": 3.54, "polarisation_of_plasmon_and_onset": "in the direction in which the crystal conducts best", "lowest_plasmon_eV": 1.52, "interband_onset_eV": null, "width_of_clear_window_above_plasmon_eV": 0.53, "reflectance_percent": {"450 nm": 28, "550 nm": 23, "633 nm": 15, "650 nm": 13}, "permittivity_at_633_nm": {"ε1": 4.9, "ε2": 0.98}, "interband_ε2": {"0.5 eV": 11, "0.75 eV": 3.9, "1 eV": 1.5, "1.25 eV": 0.7, "1.5 eV": 0.44, "2 eV": 0.86, "3 eV": 5.0, "5 eV": 7.9}, "colour_CIELAB": {"L*": 55, "a*": -10, "b*": -9, "C*": 13}, "sunlight_absorbed_by_an_opaque_piece_percent": 58, "daylight_through_a_10_nm_film_percent": 71, "width_of_hyperbolic_range_eV": 0.0, "absorption_of_a_small_sphere_in_water_um2_per_um3": {"400 to 700 nm": 8.4, "700 to 1350 nm": 23}, "mean_interband_ε2_from_800_to_2500_nm": 2.8}, "structure": {"cell": {"a": 18.802, "b": 4.288, "c": 8.638, "beta": 103.72}, "sites": [["La", "4i", 0.1657, 0, 0.0946], ["La", "4i", 0.1706, 0, 0.5744], ["La", "4i", 0.4957, 0, 0.7527], ["As", "2a", 0, 0, 0], ["P", "4i", 0.3331, 0, 0.6665], ["Se", "2c", 0, 0, 0.5], ["Se", "4i", 0.3342, 0, 0.1668]], "relaxed_in": "r²SCAN+rVV10", "starting_structure": "a calculated one from the Alexandria database"}, "ground_state": {"method": "r²SCAN+rVV10", "program": "dft", "energy_above_hull_meV_per_atom": 0, "magnetic_order": "none"}, "notes_on_the_results": {"notes": ["The free electrons' plasma energy is 3.78 eV (4.0 along b, 3.8 nearly perpendicular to the bc plane and 3.5 at 5° from c). The plasmon is given for light polarised in the direction in which the crystal conducts best. With the transitions between bands, the lowest plasmon lies at 1.52 eV, where that polarisation's ε₁ rises through zero and ε₂, with the free electrons' part, is 0.69.", "Up to 8 eV, the mean ε₂ of the transitions between bands has local peaks of 6.0 at 2.7 eV, 9.2 at 4.6 eV and 8.8 at 7.0 eV. For light polarised in the direction in which the crystal conducts best, the ε₂ of the transitions between bands is already over 1 at 0.3 eV, the lowest energy that is looked at, so no onset is given. But it falls under 1 higher up. Counting only energies below 5 eV, it stays there longest from 0.87 eV, and that stretch ends at 2.04 eV. It stays under 1 from the plasmon up to 2.04 eV, which is a clear window of 0.53 eV.", "Between 0.5 and 5 eV, a small sphere of it in water absorbs with its most prominent peak at 1.30 eV, where its cross-section for each volume is 118 μm² per μm³ and ε is −3.5 + 1.0i for the polarisation that absorbs most. The sphere's plasmon needs ε₁ near −3.5 and a small ε₂.", "From 6.76 eV to 7.04 eV, ε₁ is negative for one polarisation and positive for another. But to count as hyperbolic it has to be larger in size than ε₂ in both, and no such range is 0.05 eV wide. Within that stretch it comes nearest at 6.96 eV, where ε is −0.94 + 8.5i at 49° from a and 1.1 + 8.9i at 35° from c."]}, "run_times": {"this_property": ["r²SCAN+rVV10 single point with independent-particle optics (12 atoms, 200 k-points, 100-point k-mesh for the optics, 235 bands, k·p interpolation between the k-points): 98 s on 16 vCPUs (AMD EPYC)."]}}